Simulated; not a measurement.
{"formula": "Hf3O3N2", "space_group": "Cmcm", "property": "band gap", "method": {"name": "HSE06, without phonons or spin–orbit coupling, but for the values that name the coupling", "program": "dft"}, "notes": ["The change that spin–orbit coupling makes to the gap is from HSE06 made self-consistent with it.", "Coordinates of k are in the reciprocal axes of the conventional cell."], "caution": "The crystal's structure or ground state is in some doubt; see the notes after the results.", "values": {"band_gap_eV": 4.58, "gap_type": "indirect", "valence_top_at": "Γ", "conduction_bottom_at": "zone-boundary point k = (0, 1, 0)", "least_direct_gap_eV": 4.74, "least_direct_gap_at": "Γ", "band_gap_with_spin_orbit_eV": 4.57, "least_direct_gap_with_spin_orbit_eV": 4.73}, "structure": {"cell": {"a": 4.031, "b": 10.51, "c": 10.535}, "sites": [["Hf", "4c", 0, 0.1918, 0.25], ["Hf", "8f", 0, 0.1438, 0.5571], ["O", "4c", 0, 0.7519, 0.25], ["O", "8f", 0, 0.0436, 0.116], ["N", "8f", 0, 0.3008, 0.0789]], "relaxed_in": "r²SCAN", "starting_structure": "a calculated one from the Materials Project"}, "ground_state": {"method": "r²SCAN", "program": "dft", "energy_above_hull_meV_per_atom": 25, "band_gap_eV": 3.73, "band_gap_with_spin_orbit_eV": 3.73, "magnetic_order": "none"}, "notes_on_the_results": {"notes": ["The remaining notes are on the crystal's structure and ground state.", "The crystal lies 25 meV per atom above another structure of this formula, one from our own calculations in space group Cmc2_1."], "on_the_method": {"known_error": "In our tests on crystals other than halides to which it gave 4 to 6 eV, HSE06 missed 14 measured band gaps by 0.4 eV on average, nearly always too narrow, and 28 edges of absorption by as much, either way."}}, "run_times": {"this_property": ["HSE06 single point with band energies (16 atoms, 24 k-points, bands at 3 k-points): 26 s on 16 vCPUs (AMD EPYC).", "HSE06 single point (16 atoms, 24 k-points): 12 s on 16 vCPUs (AMD EPYC).", "HSE06+SOC single point (16 atoms, 24 k-points): 71 s on 16 vCPUs (AMD EPYC).", "Together these used 29 vCPU-minutes."]}}